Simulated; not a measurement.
{"formula": "Cr2Ni9Rh", "space_group": "P4/mmm", "property": "magnetic ground state among collinear orders", "method": {"name": "r²SCAN", "program": "dft", "known_error": "On metals of V to Ni other than oxides and halides in our tests, it told rightly whether a magnet has a net moment or is an antiferromagnet in 82 of 96, made strong magnets' net moments 14% too large on average, and gave moments to 13 of 22 that have no magnetic order. Its competing phases and elements may have used any of our builds. Put on one zero, their energies agreed within 0.13 meV per atom in nine of ten, but about one magnetic run in fifty ended in another state."}, "notes": ["The moments are spins alone, and a site's is that within a sphere whose radius is about 0.4 of its atom's shortest bond.", "A label such as Ni1 counts that element's sites, in the structure's order.", "The polarisation is averaged over about 0.1 eV.", "Moments that are too large can reverse the polarisation's sign, as they do in iron.", "r²SCAN puts the magnetic metals Cr, Fe and Co too low in energy beside many of their compounds, so one that has been made can seem unstable, most of all where that element is among its competing phases.", "In our tests r²SCAN made most magnetic metals' net moments too large, a few by over half. A weak moment can be several times too large, and even a large one may not be real."], "caution": "Some of these results are doubtful; see the notes after them.", "structure": {"cell": {"a": 3.556, "c": 10.717}, "sites": [["Cr", "2g", 0, 0, 0.3374], ["Ni", "1c", 0.5, 0.5, 0], ["Ni", "2e", 0, 0.5, 0.5], ["Ni", "2h", 0.5, 0.5, 0.3339], ["Ni", "4i", 0, 0.5, 0.1679], ["Rh", "1a", 0, 0, 0]], "relaxed_in": "r²SCAN", "starting_structure": "a calculated one from the Alexandria database"}, "values": {"magnetic_order": "ferromagnetic", "kind_of_order_is_decided_in_this_method": true, "net_moment_μB_per_formula_unit": 12.61, "magnetisation_T": 1.08, "site_moments_μB": {"Cr": 2.7, "Ni1": 0.94, "Ni2": 0.5, "Ni3": 0.6, "Ni4": 0.81, "Rh": 0.98}, "spin_polarisation_at_fermi_level_percent": 2, "list_of_orders": [{"order": "parallel spins", "energy_meV_per_magnetic_atom": 0}, {"order": "parallel spins on Cr with Ni1, Ni4 and Rh opposed", "energy_meV_per_magnetic_atom": 12.8}, {"order": "spins opposed in half of the Cr–Cr pairs at 3.48 Å and half of the Cr–Rh pairs at 3.62 Å", "energy_meV_per_magnetic_atom": 13.3}]}, "ground_state": {"method": "r²SCAN", "program": "dft", "energy_above_hull_meV_per_atom": 64}, "notes_on_the_results": {"notes": ["By their coarse meshes of k-points, the list's energies can be several meV off.", "This is the lowest state found from 15 collinear starts. The list's distances and energies, per magnetic atom, are from rougher runs with fewer k-points, on the structure relaxed from parallel spins. With the two compared states relaxed and with the full k-points, the best other state of short period (spins opposed in all of the Cr–Cr pairs at 3.48 Å and half of Cr–Rh at 3.62 Å) lies 16.7 meV per magnetic atom higher. An order that turns over less often, as with two layers up and two down, or unevenly, as with one spin in four, lies closer to parallel spins, at +10.9 meV per magnetic atom with the full k-points, but isn't counted as the best other state. The list leaves out further states, from +21 up. The atoms that count as magnetic here are all of the Cr and 7/9 of the Ni.", "The ground state leaves out spin–orbit coupling, which is strong on Rh, and can change or remove the moments, and with them the order and any gap."]}}